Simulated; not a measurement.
{"formula": "Sr2PdAg3In4", "space_group": "P-4m2", "property": "plasma frequency and Fermi velocity", "method": {"name": "r²SCAN", "program": "The DFT code and BoltzTraP2 26.3.1", "known_error": "In our tests on 28 metals, its plasma frequencies missed the measured ones by 13% in the median and were mostly too high, most of all in the magnets Fe and FeSn, at 1.7 and 2.6 times the measured."}, "notes": ["BoltzTraP2 interpolated the bands from 1350 irreducible k-points. The sums over the Fermi surface are at 300 K, without spin–orbit coupling. The plasma frequency is Drude's, unscreened. All electrons are taken to have one mean free path λ, which isn't calculated. Correlations that make electrons heavier are left out."], "values": {"plasma_frequency_eV": 5.14, "rms_fermi_velocity_1e5_m_per_s": 7.05, "resistivity_times_mean_free_path_1e-16_ohm_m2": 14.2, "lowest_plasma_frequency_eV": 3.65, "highest_plasma_frequency_eV": 5.74, "resistivity_times_mean_free_path_along_best_axis_1e-16_ohm_m2": 11.4, "resistivity_times_mean_free_path_along_worst_axis_1e-16_ohm_m2": 27.3}, "structure": {"cell": {"a": 4.684, "c": 11.409}, "sites": [["Sr", "2g", 0, 0.5, 0.2419], ["Pd", "1a", 0, 0, 0], ["Ag", "1b", 0.5, 0.5, 0], ["Ag", "2g", 0, 0.5, 0.6415], ["In", "1c", 0.5, 0.5, 0.5], ["In", "1d", 0, 0, 0.5], ["In", "2g", 0, 0.5, 0.882]], "relaxed_in": "r²SCAN", "starting_structure": "a calculated one from the Alexandria database"}, "ground_state": {"method": "r²SCAN", "program": "dft", "energy_above_hull_meV_per_atom": 53, "magnetic_order": "none"}, "notes_on_the_results": {"notes": ["The plasma frequency is 5.74 eV in the ab plane and 3.65 along c, with a root mean square of 5.14. On their own k-mesh, these sums have 0.51 states per eV and atom at the Fermi level.", "The resistivity times λ is 11.4 × 10⁻¹⁶ Ω m² in the ab plane and 27.3 along c, with a harmonic mean of 14.2."]}, "run_times": {"this_property": ["r²SCAN single point with band energies (10 atoms, 196 k-points, bands at 40 k-points): 33 s on 4 vCPUs (AMD EPYC).", "r²SCAN single point with band energies, 9 runs (10 atoms, 196 k-points): from 14 s (bands at 92 k-points) to 63 s (bands at 320 k-points) on 16 vCPUs (AMD EPYC), summing to 5.6 min.", "BoltzTraP2, band interpolation and Boltzmann transport, 5 runs (10 atoms): from 8 s (9 bands, 92 irreducible k-points) to 24 s (9 bands, 1,350 irreducible k-points) on 4 vCPUs (AMD EPYC), summing to 63 s.", "Together these used 95 vCPU-minutes."]}}